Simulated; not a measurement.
{"formula": "SrSmInBr6", "space_group": "P-31c", "property": "effective masses", "method": {"name": "r²SCAN+rVV10 without spin–orbit coupling or phonons, as the bare bands' conductivity masses, averaged over each edge's carriers at 300 K", "program": "Our DFT code and BoltzTraP2 26.3.1", "known_error": "We have no test with 4f electrons in the core, and in our tests against HSE06 with spin–orbit coupling, r²SCAN's mean masses were 8% off for the electrons of 12 semiconductors and 13% off for the holes of nine, which were mostly too light."}, "notes": ["A carrier's mass is the harmonic mean over directions.", "The distance to the next band is the least at one k-point, among the states within 0.1 eV of the edge.", "Spin–orbit coupling on its heavy atoms can change the masses markedly.", "Real 4f levels, which are left out, can lie within the gap, and then take the place of a band edge.", "The remaining notes are on the crystal's structure and ground state.", "Sm is calculated as trivalent, with its 4f electrons held in the core, so their moment and levels are left out. Its PAW file is pslibrary's, regenerated with an added f projector that was set by agreement with VASP.", "Sm's empty 4f level may really lie below the conduction band, and narrow the gap.", "The gap in r²SCAN+rVV10 is usually too narrow, unless a real 4f level lies inside it."], "values": {"electron_mass_mₑ": 1.4, "electron_masses_by_direction_mₑ": {"in the ab plane": 1.6, "along c": 1.1}, "electron_density_of_states_mass_mₑ": 2.8, "effective_density_of_conduction_states_at_300_K_per_cm3": 1.2e+20, "conduction_bottom_at": "M", "distance_to_the_next_conduction_band_eV": 0.03, "hole_mass_mₑ": 0.79, "hole_masses_by_direction_mₑ": {"in the ab plane": 0.78, "along c": 0.8}, "hole_density_of_states_mass_mₑ": 0.75, "effective_density_of_valence_states_at_300_K_per_cm3": 1.6e+19, "valence_top_at": "Γ", "distance_to_the_next_valence_band_eV": 0.39}, "structure": {"cell": {"a": 7.654, "c": 13.301}, "sites": [["Sr", "2c", "1/3", "2/3", 0.25], ["Sm", "2d", "2/3", "1/3", 0.25], ["In", "2b", 0, 0, 0], ["Br", "12i", 0.0179, 0.3731, 0.6263]], "relaxed_in": "r²SCAN+rVV10", "starting_structure": "a calculated one from the Alexandria database"}, "ground_state": {"method": "r²SCAN+rVV10", "program": "our DFT code", "energy_above_hull_meV_per_atom": 64, "magnetic_order_without_4f_moments": "none"}, "run_times": {"this_property": ["Our DFT code, r²SCAN+rVV10 single point with band energies, 5 runs (18 atoms, 18 k-points): from 13 s (bands at 18 k-points) to 43 s (bands at 320 k-points) on 16 vCPUs, summing to 2.2 min.", "Our DFT code, r²SCAN+rVV10 single point with band energies (18 atoms, 18 k-points, bands at 3 k-points): 18 s on 4 vCPUs (Intel Xeon).", "BoltzTraP2, band interpolation and Boltzmann transport (18 atoms, 8 bands, 340 irreducible k-points): 8 s on 4 vCPUs (AMD EPYC).", "Together these used 37 vCPU-minutes."]}}